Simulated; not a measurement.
{"reaction": "[Cd(H₂O)₇]²⁺ + C₃H₄N₂ ⇌ [Cd(C₃H₄N₂)(H₂O)₅]²⁺ + 2 H₂O", "what": "Binding of C₃H₄N₂, to give Cd(II) with 1 × imidazole, at a net charge of +2", "ligand": {"name": "imidazole", "as_a_neutral_molecule": "C₃H₄N₂", "SMILES_without_its_movable_protons,_and_with_its_donors_numbered": "c1c[n-:1]c[n:2]1"}, "about": "An equilibrium in water at 25 °C and infinite dilution, of the sort that decides what wet etches, cleans and polishes dissolve and keep in solution. A complex here has one central atom, and is given in its lowest form found, with whatever number of bound waters that has. Ions and ligands are crossed to fill series, so many of these species would really precipitate, polymerise or react further, or form too slowly to be seen, and none of that is considered.", "series": ["Binding of C₃H₄N₂, to give M(II) with 1 × imidazole, at a net charge of +2", "Binding of L, with a charge of 0, to give Cd(II) with 1 × L, at a net charge of +2", "Binding of C₃H₄N₂, to give Cd(II) with n × imidazole, at a net charge of +2"], "method": {"solvent": "There are two models of the water, both inside a continuum. The fuller one gives each solute 12 explicit outer waters, beyond any that are bound to its centre. The other has no outer waters. The continuum has no hydrogen bonds, and hydrates small or highly charged ions too weakly, so without outer waters a reaction that neutralises charge is often too favourable by many powers of ten.", "structures": "The learned potential OrbMol-v2, with a cheap continuum and corrections from DFT, searched the number of bound waters, the donors, the protons' places, the shape and the conformation. The lowest forms were then relaxed in B3LYP-D4 by PySCF, in C-PCM water with SMD's radii, with def2-SVP on H to F, def2-TZVP on heavier atoms (less the main groups' f functions), and diffuse functions on N, chalcogens and halogens. They were ranked by their free energy in ωB97M-V, the main method, less 8 kJ/mol for each bound water, which is our estimate of its gain from outer waters. The lowest was given outer waters, as were any close second and any likely form with one or two more bound waters, which may last only among outer ones. The lowest of those was then taken, by that method and the potential's vibrations, or by DFT's own where those were in doubt. It's used in every method. The model with no outer waters uses the form from which that cluster was begun, which needn't be its own lowest. Except under its clusters, a species is described below as it is with no outer waters.", "outer_waters": "The learned potential searched about 250 arrangements of the outer waters on that form, and B3LYP-D4 relaxed the whole of the likeliest cluster in which the solute keeps its protons and ligands. Its vibrations are from one-sided differences of DFT's forces, less the potential's estimate of their anharmonic error. A solute X has the chemical potential of X(H₂O)₁₂, less that of (H₂O)₁₂ at a twelfth of the liquid's concentration. One minimum so stands for the liquid's many arrangements. Bound waters may come off as it relaxes, which leaves more than 12 outer ones, and those further ones are subtracted at water's own chemical potential. The solute's conformation isn't searched again among the waters, so it may keep an inner hydrogen bond that they would really open. A free ligand, or an ion with only water's ligands, usually has the mean of two or three independent searches. Any CCSD(T) value with outer waters is ωB97M-V's, plus what CCSD(T) changes in the reaction without them, in which each proton is for this counted as H₃O⁺ less H₂O. There is none if a species has another form among the waters.", "free_energies": "All methods share the terms for nuclear motion: a rigid rotor with B3LYP-D4's unscaled harmonic vibrations, from differences of its forces, with Grimme's free-rotor entropy for modes under about 100 cm⁻¹. Small imaginary wavenumbers, which waters' nearly free turns often give, count as real. The terms include the spin's multiplicity and the symmetry number, which for a complex and its clusters is that of its donors on the nearest ideal polyhedron, halved if it's chiral and its ligand isn't. A linear complex has the whole molecule's, if that is larger. Other forms, conformers and orbital degeneracy aren't counted. Solutes are at 1 mol/L, and water is the pure liquid.", "energies": "Final energies are single points by PySCF, in the def2-TZVPD basis with density fitting, in SMD's continuum of water at 25 °C, with SMD18's radii for Br and I and at least 2 Å for each metal. Elements past Kr have def2's scalar-relativistic core potentials, and there is no other relativity, no spin–orbit coupling and no counterpoise correction. The second continuum is C-PCM, with 1.2 times the van der Waals radii (1.32 Å for H, and at least 2.4 Å for metals) and no surface tensions. The values in a vacuum are on the same structures. There most ions with two or more negative charges don't bind their last electrons, which only the basis holds in. CCSD(T) is a composite estimate of its basis limit in a vacuum, with ωB97M-V's solvation energy added: Hartree–Fock in quadruple zeta, MP2's correlation extrapolated from triple and quadruple zeta (both by PySCF), and Psi4's DLPNO-CCSD(T) less its local MP2 in triple zeta, with its normal cut-offs, but for a tight one on pairs and looser ones on triples. The bases are jun-cc-pV(n+d)Z for H, B to F and Al to Cl, cc-pwCVnZ for the d block, and aug-cc-pwCVnZ less its highest diffuse shell for the heavier p block, with core potentials from Cu on. The d block's outer cores and the heavier p block's d shells are correlated, and other cores are frozen. On 14 small reactions of ours, the local approximation was 0.014 eV (0.6% of their mean size) from canonical CCSD(T) on average, and at most 0.04 eV (3%), and bound every complex a little too weakly.", "water": "With outer waters, a water molecule's chemical potential is the step from (H₂O)₁₂ to (H₂O)₁₃, by the means of about 16 searches of each. Without them, it's that of one molecule in the continuum, at 55.34 mol/L.", "properties": "Charges, spins and Wiberg's bond orders are of ωB97M-V's orbitals in SMD, in intrinsic atomic orbitals that are built on the free atoms' Hartree–Fock orbitals. The frontier levels are that calculation's too, where the lowest empty one is often a diffuse state, and the dipole is about the centre of mass.", "tests": "Of 464 species that were searched again with twice the starts, 13 came out over 14 kJ/mol lower with outer waters, which is 2.5 powers of ten in a constant, and 13 as much higher. The largest fall was 25 kJ/mol. Of 925 searches of outer waters on ions that had several, 1 ended over 25 kJ/mol above their middle one, or the lower of two. Such a stray is left out, but wouldn't be noticed in a complex with a ligand, which nearly always has only one. In 189 reactions with no outer waters, ωB97M-V/def2-QZVPPD was 2.9 kJ/mol from the main method on average (4.2% of their free energies' mean size). In 189 reactions with no outer waters, ωB97M-V by Psi4 was 0.9 kJ/mol from the main method on average (1.3% of their free energies' mean size).", "runs": "The runs below include those on rival forms, whose warnings needn't apply to the forms that are used."}, "results": [{"model": "with 12 outer waters", "equation": "[Cd(H₂O)₇]²⁺ + C₃H₄N₂ ⇌ [Cd(C₃H₄N₂)(H₂O)₅]²⁺ + 2 H₂O", "known_error": "Against 553 binding constants that were measured, or follow from measured constants, ωB97M-V's values with 12 outer waters were 2.5 powers of ten off on average (50% of their mean size), with a mean error of +1.8. The other methods' average misses were: PBE0-D3(BJ) 3.3, r²SCAN-D4 2.9, CCSD(T) 2.5 (on 131). Between like-charged cases that differ only in the ion or the ligand, the 2741 changes were off by 67% of their measured mean size, and 92% of the 1754 of a power of ten or more had the right sign. Within one oxidation state, the 2708 changes were off by 67% of their measured mean size, and 92% of the 1736 of a power of ten or more had the right sign. The check of ωB97M-V, whose marks were 2 powers of ten, 50% and 85%, was missed. For the 270 with a ligand that we class, like this one, as binding by one donor, the mean error was +0.3, with a standard deviation of 1.9. For the 78 with this case's charges, the mean error was +2.4, with a standard deviation of 1.8. For the 25 with this ion, the mean error was +1.1, with a standard deviation of 2.6. For the 24 with this ligand, the mean error was +1.0, with a standard deviation of 1.2.", "scatter": "Independent searches of one solute's outer waters scatter by about 6 kJ/mol, which here is a standard deviation of about 1.4 in the value.", "log₁₀ K of binding": {"ωB97M-V": 4.4, "PBE0-D3(BJ)": 7.1, "r²SCAN-D4": 4.8, "CCSD(T)": 5.5}, "agreement": "The 4 methods agree in sign, and span 2.7, or 61% of ωB97M-V's value. They share the structures and the model of the water, whose errors aren't in that spread."}, {"model": "with no outer waters", "equation": "[Cd(H₂O)₇]²⁺ + C₃H₄N₂ ⇌ [Cd(C₃H₄N₂)(H₂O)₅]²⁺ + 2 H₂O", "known_error": "Against 553 binding constants that were measured, or follow from measured constants, ωB97M-V's values with no outer waters were 9.3 powers of ten off on average (185% of their mean size), with a mean error of +9.3. The other methods' average misses were: PBE0-D3(BJ) 10.0, r²SCAN-D4 10.1, LC-ωPBE-D3(BJ) 10.4, CCSD(T) 9.1 (on 188). Between like-charged cases that differ only in the ion or the ligand, the 2741 changes were off by 121% of their measured mean size, and 93% of the 1754 of a power of ten or more had the right sign. Within one oxidation state, the 2708 changes were off by 120% of their measured mean size, and 93% of the 1736 of a power of ten or more had the right sign. The check of ωB97M-V, whose marks were 2 powers of ten, 50% and 85%, was missed. For the 270 with a ligand that we class, like this one, as binding by one donor, the mean error was +6.9, with a standard deviation of 5.1. For the 78 with this case's charges, the mean error was +4.3, with a standard deviation of 3.5. For the 25 with this ion, the mean error was +6.9, with a standard deviation of 4.5. For the 24 with this ligand, the mean error was +1.2, with a standard deviation of 1.1.", "log₁₀ K of binding": {"ωB97M-V": 4.7, "PBE0-D3(BJ)": 6.2, "r²SCAN-D4": 4.0, "LC-ωPBE-D3(BJ)": 7.0, "CCSD(T)": 5.8}, "agreement": "The 5 methods agree in sign, and span 3.0, or 64% of ωB97M-V's value. They share the structures and the model of the water, whose errors aren't in that spread.", "in_another_continuum": {"ωB97M-V in C-PCM": 6.2}}], "free_energy's_parts_kJ_per_mol": {"ωB97M-V energy in a vacuum": -82.6, "ωB97M-V SMD solvation": 66.2, "B3LYP-D4 nuclear motion, with spin and symmetry": -10.6, "total with no outer waters": -27.0, "ωB97M-V change to the model with outer waters": 2.0, "total with 12 outer waters": -25.0}, "species": [{"species": "[Cd(H₂O)₇]²⁺", "spin": "singlet", "coordination_number": 7, "shape": "capped trigonal prismatic", "bonds_to_the_centre": [{"donor": "H₂O", "B3LYP-D4_lengths_Å": [2.363, 2.377, 2.39, 2.394, 2.402, 2.414, 2.434], "ωB97M-V_bond_orders": [0.1, 0.1, 0.09, 0.09, 0.09, 0.09, 0.08]}], "ωB97M-V_charges_e": {"Cd": 1.61, "H₂O, on average": 0.06}, "most_positive_proton": {"on": "O", "ωB97M-V_charge_e": 0.429, "B3LYP-D4_bond_length_Å": 0.971}, "ωB97M-V_levels_eV": {"highest filled": -11.826, "lowest empty": 0.205}, "ωB97M-V_dipole_D": 5.0, "ωB97M-V_SMD_solvation_energy_kJ_per_mol": -905.4, "CCSD_T1_diagnostic": 0.0099, "B3LYP-D4_zero_point_energy_kJ_per_mol": 440.9, "B3LYP-D4_symmetric_stretch_of_the_bonds_to_the_centre_cm⁻¹": 290, "symmetry_number": 2, "searched": {"relaxations by the learned potential": 264, "constitutions ranked by DFT": 12, "forms that DFT began to relax": 7}, "other_forms": [{"form": "[Cd(H₂O)₆]²⁺", "spin": "singlet", "shape": "octahedral", "donors": {"H₂O": 6}, "free_energy_above_it_with_no_outer_waters_kJ_per_mol": {"ωB97M-V": -4.4, "PBE0-D3(BJ)": -9.8, "r²SCAN-D4": -1.4, "LC-ωPBE-D3(BJ)": -11.4}}, {"form": "[Cd(H₂O)₅]²⁺", "spin": "singlet", "shape": "trigonal bipyramidal", "donors": {"H₂O": 5}, "free_energy_above_it_with_no_outer_waters_kJ_per_mol": {"ωB97M-V": 10.3, "PBE0-D3(BJ)": 2.7, "r²SCAN-D4": 17.3, "LC-ωPBE-D3(BJ)": -0.6}}], "forms_compared_with_outer_waters": {"about": "Each is from its own search, and as DFT left it. Their free energies are by ωB97M-V and the learned potential's vibrations, and are unsure by about 10 kJ/mol. ", "forms": [{"form": "[Cd(H₂O)₇]²⁺", "spin": "singlet", "shape": "capped trigonal prismatic", "donors": {"H₂O": 7}, "free_energy_kJ_per_mol": 0}, {"form": "[Cd(H₂O)₆]²⁺", "spin": "singlet", "shape": "octahedral", "donors": {"H₂O": 6}, "free_energy_kJ_per_mol": 0}]}, "its_clusters_with_outer_waters": [{"hydrogen_bonds_given_to_the_outer_waters": 13, "hydrogen_bonds_taken_from_them": 3, "ωB97M-V_charge_on_them_e": 0.59, "B3LYP-D4_bonds_to_the_centre_Å": {"H₂O": [2.393, 2.398, 2.408, 2.408, 2.417, 2.456, 2.457]}, "ωB97M-V_chemical_potential_less_that_with_no_outer_waters_kJ_per_mol": -9.7}, {"hydrogen_bonds_given_to_the_outer_waters": 14, "hydrogen_bonds_taken_from_them": 4, "ωB97M-V_charge_on_them_e": 0.58, "B3LYP-D4_bonds_to_the_centre_Å": {"H₂O": [2.386, 2.4, 2.403, 2.42, 2.434, 2.437, 2.493]}, "ωB97M-V_chemical_potential_less_that_with_no_outer_waters_kJ_per_mol": -15.1}]}, {"species": "C₃H₄N₂", "spin": "singlet", "the_ligands'_movable_protons_are_on": {"ring N": 1}, "most_positive_proton": {"on": "N", "ωB97M-V_charge_e": 0.364, "B3LYP-D4_bond_length_Å": 1.018}, "ωB97M-V_most_negative_donor's_charge_e": -0.49, "ωB97M-V_levels_eV": {"highest filled": -8.855, "lowest empty": 1.302}, "ωB97M-V_dipole_D": 5.42, "ωB97M-V_SMD_solvation_energy_kJ_per_mol": -39.2, "CCSD_T1_diagnostic": 0.0121, "B3LYP-D4_zero_point_energy_kJ_per_mol": 186.9, "symmetry_number": 1, "searched": {"relaxations by the learned potential": 132, "constitutions ranked by DFT": 1, "forms that DFT began to relax": 1}, "its_clusters_with_outer_waters": [{"hydrogen_bonds_given_to_the_outer_waters": 1, "hydrogen_bonds_taken_from_them": 1, "ωB97M-V_charge_on_them_e": -0.06, "ωB97M-V_chemical_potential_less_that_with_no_outer_waters_kJ_per_mol": 12.3}, {"hydrogen_bonds_given_to_the_outer_waters": 1, "hydrogen_bonds_taken_from_them": 2, "ωB97M-V_charge_on_them_e": -0.07, "ωB97M-V_chemical_potential_less_that_with_no_outer_waters_kJ_per_mol": 14.3}, {"hydrogen_bonds_given_to_the_outer_waters": 1, "hydrogen_bonds_taken_from_them": 2, "ωB97M-V_charge_on_them_e": -0.08, "ωB97M-V_chemical_potential_less_that_with_no_outer_waters_kJ_per_mol": 11.4}]}, {"species": "[Cd(C₃H₄N₂)(H₂O)₅]²⁺", "spin": "singlet", "coordination_number": 6, "shape": "octahedral", "opposite_each_other": ["H₂O and H₂O", "H₂O and H₂O", "H₂O and ring N of C₃H₄N₂"], "bonds_to_the_centre": [{"donor": "ring N of C₃H₄N₂", "B3LYP-D4_lengths_Å": [2.234], "ωB97M-V_bond_orders": [0.2]}, {"donor": "H₂O", "B3LYP-D4_lengths_Å": [2.35, 2.372, 2.372, 2.379, 2.382], "ωB97M-V_bond_orders": [0.11, 0.09, 0.09, 0.09, 0.09]}], "ωB97M-V_charges_e": {"Cd": 1.58, "C₃H₄N₂": 0.13, "H₂O, on average": 0.06}, "the_ligands'_movable_protons_are_on": {"ring N": 1}, "most_positive_proton": {"on": "O", "ωB97M-V_charge_e": 0.431, "B3LYP-D4_bond_length_Å": 0.971}, "ωB97M-V_levels_eV": {"highest filled": -9.363, "lowest empty": 0.311}, "ωB97M-V_dipole_D": 5.15, "ωB97M-V_SMD_solvation_energy_kJ_per_mol": -816.9, "CCSD_T1_diagnostic": 0.0109, "B3LYP-D4_zero_point_energy_kJ_per_mol": 504.9, "symmetry_number": 4, "searched": {"relaxations by the learned potential": 528, "constitutions ranked by DFT": 34, "forms that DFT began to relax": 9}, "other_forms": [{"form": "[Cd(C₃H₄N₂)(H₂O)₄]²⁺", "spin": "singlet", "shape": "trigonal bipyramidal", "donors": {"ring N of C₃H₄N₂": 1, "H₂O": 4}, "the_ligands'_movable_protons_are_on": {"ring N": 1}, "free_energy_above_it_with_no_outer_waters_kJ_per_mol": {"ωB97M-V": 12.0, "PBE0-D3(BJ)": 9.5, "r²SCAN-D4": 15.6, "LC-ωPBE-D3(BJ)": 7.6}}], "B3LYP-D4_harmonic_wavenumbers_cm⁻¹": "62i 29i 5i 20 32 49 60 62 63 75 83 87 90 94 115 145 160 174 208 238 253 256 290 370 385 392 401 423 475 478 482 501 513 619 658 688 767 858 896 932 958 1075 1105 1140 1200 1283 1376 1457 1535 1572 1573 1574 1576 1577 1580 3269 3283 3292 3595 3750 3751 3752 3753 3754 3828 3828 3828 3830 3830", "B3LYP-D4_atoms_Å": "Cd 0.000 0.000 0.000; C 1.270 4.167 0.735; C 0.379 3.126 0.806; N 0.944 2.013 0.212; C 2.152 2.369 -0.209; N 2.379 3.664 0.091; H 1.217 5.197 1.077; H -0.618 3.103 1.238; H 2.868 1.731 -0.722; O -1.663 0.344 1.670; O -1.523 0.676 -1.698; O 1.376 -1.071 1.609; O 1.515 -0.745 -1.666; O -0.971 -2.131 -0.204; H -1.723 -2.249 0.399; H 1.649 -0.463 2.315; H 1.612 -1.712 -1.669; H -1.431 1.093 2.243; H -1.879 1.563 -1.526; H 3.232 4.178 -0.125; H -2.302 0.099 -1.753; H 0.918 -1.796 2.065; H -2.520 0.585 1.282; H 1.209 -0.522 -2.560; H -1.333 -2.290 -1.091", "forms_compared_with_outer_waters": {"about": "Each is from its own search, and as DFT left it. Their free energies are by ωB97M-V and the learned potential's vibrations, and are unsure by about 10 kJ/mol. ", "forms": [{"form": "[Cd(C₃H₄N₂)(H₂O)₅]²⁺", "spin": "singlet", "shape": "octahedral", "donors": {"ring N of C₃H₄N₂": 1, "H₂O": 5}, "the_ligands'_movable_protons_are_on": {"ring N": 1}, "free_energy_kJ_per_mol": 0}, {"form": "[Cd(C₃H₄N₂)(H₂O)₆]²⁺", "spin": "singlet", "shape": "pentagonal bipyramidal", "donors": {"ring N of C₃H₄N₂": 1, "H₂O": 6}, "the_ligands'_movable_protons_are_on": {"ring N": 1}, "free_energy_kJ_per_mol": 14}]}, "its_clusters_with_outer_waters": [{"hydrogen_bonds_given_to_the_outer_waters": 10, "hydrogen_bonds_taken_from_them": 3, "ωB97M-V_charge_on_them_e": 0.52, "B3LYP-D4_bonds_to_the_centre_Å": {"ring N of C₃H₄N₂": [2.272], "H₂O": [2.312, 2.37, 2.372, 2.392, 2.394]}, "ωB97M-V_chemical_potential_less_that_with_no_outer_waters_kJ_per_mol": -15.9}], "the_first_cluster's_B3LYP-D4_atoms_Å": "Cd 0.000 0.000 0.000; C 2.588 3.291 1.539; C 1.440 2.537 1.535; N 1.492 1.644 0.482; C 2.645 1.852 -0.140; N 3.331 2.840 0.471; H 2.931 4.092 2.188; H 0.593 2.576 2.213; H 3.007 1.317 -1.014; O -1.438 0.784 1.715; O -1.364 1.406 -1.373; O 1.137 -1.471 1.508; O 1.342 -0.609 -1.857; O -1.134 -1.956 -0.483; H -1.783 -2.260 0.193; H 1.597 -0.948 2.215; H 1.810 -1.425 -1.559; H -1.124 0.664 2.647; H -1.517 2.197 -0.799; H 4.244 3.190 0.184; H -2.257 0.990 -1.475; H 0.509 -2.067 1.986; H -2.346 0.408 1.641; H 0.825 -0.842 -2.661; H -1.622 -1.956 -1.341; O -2.434 -1.851 -2.891; H -2.781 -2.654 -3.308; H -1.685 -1.533 -3.460; O -2.930 -2.693 1.465; H -3.570 -3.397 1.284; H -3.430 -1.837 1.431; O -0.640 -3.046 2.880; H -1.504 -2.977 2.403; H -0.416 -3.989 2.884; O -0.972 -1.833 5.310; H -1.886 -1.970 5.602; H -0.886 -2.353 4.472; O 2.608 -2.628 -0.502; H 2.124 -2.313 0.300; H 2.298 -3.535 -0.644; O -0.454 1.827 -3.912; H -1.149 2.266 -4.425; H -0.804 1.775 -2.987; O -3.918 -0.215 1.122; H -4.741 0.144 1.487; H -3.966 -0.089 0.142; O -3.755 0.115 -1.589; H -3.417 -0.642 -2.130; H -4.463 0.526 -2.108; O 2.203 0.014 3.532; H 1.314 0.310 3.846; H 2.608 0.814 3.162; O -0.408 0.564 4.219; H -0.624 1.296 4.815; H -0.674 -0.268 4.696; O -0.250 -0.853 -4.112; H -0.334 0.135 -4.192; H 0.095 -1.168 -4.960; O -1.730 3.285 0.581; H -2.649 3.578 0.670; H -1.656 2.489 1.159"}], "run_times": ["a search by a learned potential (OrbMol-v2, with a cheap continuum), with single points by B3LYP-D4 in C-PCM water in PySCF, 4 runs (3 to 28 atoms): 18 to 519 s each on 8 vCPUs (AMD EPYC).", "relaxation of the likeliest forms by B3LYP-D4 in C-PCM water, in PySCF, 4 runs (16 to 28 atoms): 116 to 1,063 s each on 8 vCPUs (AMD EPYC, Intel Xeon).", "a search by a learned potential (OrbMol-v2, with a cheap continuum), with single points and forces by B3LYP-D4 in C-PCM water in PySCF, 3 runs (25 to 28 atoms): 228 to 872 s each on 8 vCPUs (AMD EPYC, Intel Xeon).", "relaxation of the likeliest forms by B3LYP-D4 in C-PCM water, in PySCF, 2 runs (3 to 9 atoms): 17 to 33 s each on 4 vCPUs (AMD EPYC).", "vibrations by B3LYP-D4 in C-PCM water, in PySCF, 2 runs (3 to 9 atoms): 5 to 77 s each on 4 vCPUs (AMD EPYC).", "def2-TZVPD single points in PySCF, in four functionals in SMD water, and in ωB97M-V also in C-PCM and a vacuum, 11 runs (3 to 25 atoms): 11 to 916 s each on 4 vCPUs (AMD EPYC, Intel Xeon).", "vibrations by B3LYP-D4 in C-PCM water, in PySCF, 6 runs (16 to 25 atoms): 158 to 612 s each on 16 vCPUs (AMD EPYC, Intel Xeon).", "a search of outer waters by a learned potential (OrbMol-v2, with a cheap continuum), 9 runs (45 to 64 atoms): 699 to 1,513 s each on 32 vCPUs (AMD EPYC, Intel Xeon).", "relaxation with outer waters by B3LYP-D4 in C-PCM water, in PySCF, 8 runs (45 to 61 atoms): 362 to 909 s each on 16 vCPUs (AMD EPYC, Intel Xeon).", "def2-TZVPD single points in PySCF, in three functionals in SMD water, 4 runs (58 to 64 atoms): 701 to 1,287 s each on 32 vCPUs (AMD EPYC, Intel Xeon).", "def2-TZVPD single points in PySCF, in three functionals in SMD water, 5 runs (45 to 55 atoms): 519 to 1,082 s each on 16 vCPUs (AMD EPYC, Intel Xeon).", "vibrations with outer waters by B3LYP-D4 in C-PCM water, in PySCF, 10 runs (45 to 61 atoms): 1,220 to 2,785 s each on 32 vCPUs (AMD EPYC, Intel Xeon).", "a search for forms with more bound waters by a learned potential (OrbMol-v2, with a cheap continuum), with single points by B3LYP-D4 in C-PCM water in PySCF (28 atoms): 154 s on 8 vCPUs (AMD EPYC).", "relaxation with outer waters by B3LYP-D4 in C-PCM water, in PySCF (64 atoms): 1,540 s on 32 vCPUs (Intel Xeon)."]}